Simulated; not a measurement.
{"formula": "Hf2BiAs", "space_group": "P6_3/mmc", "property": "orbital make-up of the electronic states", "method": {"name": "r²SCAN, with Löwdin's projections of the states", "program": "our DFT code", "known_error": "In our tests on 61 crystals, our DFT code and VASP agreed within 0.05 eV on a centre and 1 point on a share nine times in ten, but another choice of orbitals often changes a share by 10 to 60% of itself, and typically moves a centre by 0.1 eV, or by 0.3 for an early metal's d and 0.7 for a metal's p."}, "notes": ["Our DFT code projects the states on free atoms' orbitals, made orthogonal by Löwdin's method, and our own script averages over energy, so counts and shares are approximate.", "A shell's centre is the mean energy of the middle 80% of its filled states, over all its element's atoms, and its marks are the means around their 10% and 90% points. Its count includes its share of the bonds, so a formally empty shell has one too.", "Energies are from the Fermi level, and states are counted down to −17 eV. A shell may have gaps between its marks, so its centre is a mean and needn't be a level. Weight in a distant band can pull a mark far out, and the centre too.", "Densities of states are of both spins, and are converged to about 5%, except beside narrow peaks and in dips. Those at the Fermi level are averaged over about 0.1 eV, so beside a steep edge they take in its tail.", "The rest of the states lies in shells that aren't named, such as most elements' outer s, or in no orbital, as between the atoms. Most metals' empty p shells aren't projected on, so their neighbours' counts and shares take in part of that weight.", "These states are calculated without spin–orbit coupling, which would split Bi 6p and Hf 5d."], "values": {"filled_shells": {"Hf 5d": {"electrons_per_atom": 3.2, "centre_eV": -2.88, "lower_mark_eV": null, "upper_mark_eV": -0.5}, "Bi 6s": {"electrons_per_atom": 1.6, "centre_eV": -11.48, "lower_mark_eV": -12.3, "upper_mark_eV": -9.6}, "Bi 6p": {"electrons_per_atom": 3.6, "centre_eV": -3.09, "lower_mark_eV": -5.4, "upper_mark_eV": -1.3}, "As 4s": {"electrons_per_atom": 1.4, "centre_eV": -12.38, "lower_mark_eV": -13.3, "upper_mark_eV": -10.6}, "As 4p": {"electrons_per_atom": 3.7, "centre_eV": -4.49, "lower_mark_eV": -6.1, "upper_mark_eV": -3.0}}, "states_at_the_fermi_level_per_eV_per_atom": 0.24, "mean_states_per_eV_per_atom_in_ranges_from_the_fermi_level": {"−1.5 to 0 eV": 0.44, "−0.3 to 0 eV": 0.27, "0 to 0.3 eV": 0.21, "0 to 1.5 eV": 0.42}, "shares_at_the_fermi_level_percent": {"Hf 5d": 89, "Bi 6p": 4, "As 4p": 2, "Bi 6s": 1, "the rest": 4}, "states_at_the_fermi_level_per_eV_per_atom_of_its_element": {"Hf 5d": 0.43, "Bi 6s": 0.006, "Bi 6p": 0.034, "As 4s": 0.001, "As 4p": 0.019}}, "structure": {"cell": {"a": 3.939, "c": 13.335}, "sites": [["Hf", "4f", "1/3", "2/3", 0.603], ["Bi", "2c", "1/3", "2/3", 0.25], ["As", "2a", 0, 0, 0]], "relaxed_in": "r²SCAN", "starting_structure": "a calculated one, made by putting other elements into a structure from the Materials Project or the Crystallography Open Database and relaxing it with the learned potential PET-OMat"}, "ground_state": {"method": "r²SCAN", "program": "our DFT code", "energy_above_hull_meV_per_atom": 0, "magnetic_order": "none"}, "notes_on_the_results": {"notes": ["Part of Hf 5d lies far down, among the s bands, which pull its lower mark down to −8.4 eV, so that isn't given as a value.", "Within 1.5 eV of the Fermi level the density of states, per eV and atom and averaged over about 0.1 eV, is highest (0.83) at the upper end of that range. Within 1.5 eV of the Fermi level it is lowest (0.21) at +0.20 eV."]}, "run_times": {"this_property": ["Our DFT code, r²SCAN single point with density of states (8 atoms, 300 k-points, 1,805-point k-mesh for the density of states): 41 s on 4 vCPUs (AMD EPYC)."]}}